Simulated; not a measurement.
{"step": "MoF5* + B* → MoF4* + BF*", "covered_by": "B*, 26 in the cell, or 23.2 a nm²", "face": "Mo(110)", "about": "Part of a network of reactions for the thermal atomic layer deposition of Mo on itself. The slab was cut from the crystal at rev-vdW-DF2's lattice (a = 3.149 Å), and is 6.7 Å thick, with its lowest 50% of atoms held. In rev-vdW-DF2's tests of this slab with Cl, CO and an adatom, a finer k-mesh than the energies' moved an energy of adsorption by up to 0.03 eV (1.5%), a wider cell (where the site was the same) by 0.02 eV (0.8%), and more held layers by 0.02 eV (0.9%), where the percentages are of those energies' mean size. ", "method": "Plane-wave PAW DFT in our DFT code. rev-vdW-DF2 made the structures and vibrations, from starts that learned potentials proposed, and r²SCAN+rVV10, optB88-vdW and RPBE are single points on those structures. optB88-vdW is close kin to rev-vdW-DF2, so their agreement shows little. RPBE has no dispersion, so it binds large fragments too weakly, to the slab and to each other. A star marks what is adsorbed. Energies are electronic, with no zero-point energy unless they say so. PET-MAD ran with D3 dispersion. The slab is Mo64, with its lowest 32 atoms held, in a cell of 1.12 nm² by 25 Å, with a dipole correction. Its k-mesh is 2×2 shifted for structures and 3×3 for energies, which are extrapolated from a Gaussian smearing of 0.2 eV. Each energy had a search for lower electronic states. rev-vdW-DF2's also tested for a magnet, and the other methods have spin only where it found one. In a bond or a structure the slab's atoms are marked (s) and the layer's (l), and z is from the slab's highest atom under the layer alone. Atoms count as bonded within 1.22 times the sum of their covalent radii plus 0.1 Å, and hollows of different stacking aren't told apart. Wavenumbers are with the slab held still, so by the reduced mass the stretch of a bond to one of its atoms is too low, by up to about half where that atom is much the lighter. The layer is held still too, so the stretch of a heavy atom's bond to one of its light atoms can be several times too low. The layer serves as the surface. Its atoms stay near their places in the lowest arrangement found in which all touch the slab, and none of the slab's moves by over about 1.8 Å. Each energy is taken against that layer alone. Whatever the equation names is added to the whole layer. Whether such a layer would form, or last at a process's temperature, isn't tested here. Each reactant and product is at its lowest found, in a cell of its own with the whole layer.", "the_layer_alone_in_rev-vdW-DF2": {"copies_by_their_bonds": {"B to 3 Mo": 22, "B to 4 Mo": 4}, "contacts_of_bonding_length_between_copies": {"B–B": 40}}, "search": "The learned potential PET-MAD began 18 scans and 40 guesses with the bonds half made, and refined the lowest. DFT tried 1 of its lowest paths, and a lower one may exist. Moves between sites are taken to be faster than the step.", "known_errors": ["Against 15 barriers of small molecules on Ru, Rh, Ir and NiAl, derived from measurements (three are those of functionals that match molecular beams, one of them RPBE), the mean absolute error was 0.41 eV (46% of the mean size) in rev-vdW-DF2, 0.50 (55%) in r²SCAN+rVV10, 0.35 (39%) in optB88-vdW and 0.16 (18%) in RPBE. On average rev-vdW-DF2 put the 7 from the gas 0.56 eV (77%) too low, the 5 splittings on the surface 0.29 eV (31%) too low and the 3 recombinations 0.28 eV (22%) too high. In rev-vdW-DF2, 29 differences between them of over 0.2 eV (0.87 on average) were 58% off, and 86% had the right sign. So rev-vdW-DF2 missed our pass mark (0.2 eV and 25%, with differences under 50% off and 85% right in sign). RPBE met it. Trends between faces are barely tested. No measured case had a halogen, a precursor or a large ligand, or was on Mo or a silicide.", "In all 26 whole reactions that were checked against tabulated enthalpies (of metal halides, carbonyls and RuO₄), all four methods put the way from the gaseous precursor to the film too far uphill, by a mean 1.6 to 1.9 eV a molecule (47% to 57% of the mean size). Their spread doesn't show this error, and how it's shared among the steps is unknown.", "That check is of clean faces. Among spectators only two values were checked, water's binding among O on Ru and CO's barrier to burning among O on Rh (with 0.44 of a layer, against the measured 0.5), and the mean absolute error was 0.18 eV (20% of the mean size) in rev-vdW-DF2, 0.33 (37%) in r²SCAN+rVV10, 0.18 (21%) in optB88-vdW and 0.27 (30%) in RPBE. These are too few for a pass.", "A lower arrangement may exist. A fragment that is no step's reactant has seldom had such a start.", "Of 161 random states and tops on covered faces, a search twice as long from another seed found one lower by over 0.1 eV for 29 (18%), by 1.12 eV at most, and only a higher one for 25. It found one for 1 of the 2 that had none.", "In 14 random cases with no spin in the narrower cells, VASP's r²SCAN+rVV10 gave the saddles' heights over their two ends within 0.008 eV of this program's on average (1.0% of their mean size), and 0.04 eV at worst."], "outcome": "On the lowest proposed path DFT couldn't converge this step's saddle, so the barrier is only an estimate, which may be too high or too low. The top is no stationary point: DFT relaxed it with its reacting coordinates held where PET-MAD's path was highest, and with springs on any other bond within the adsorbate that was about to part. ", "top_above_the_reactants_eV": {"clean": {"rev-vdW-DF2": 1.15, "r²SCAN+rVV10": 1.26, "optB88-vdW": 1.15, "RPBE": 1.18}}, "top_above_the_products_eV": {"clean": {"rev-vdW-DF2": 2.16, "r²SCAN+rVV10": 2.06, "optB88-vdW": 2.14, "RPBE": 2.18}}, "reaction_energy_eV": {"covered": {"rev-vdW-DF2": -1.24, "r²SCAN+rVV10": -1.21, "optB88-vdW": -1.23, "RPBE": -1.41, "range": "0.20 eV, 16% of their mean size (0.03 eV without RPBE)", "signs": "agree"}, "clean": {"rev-vdW-DF2": -1.0, "r²SCAN+rVV10": -0.8, "optB88-vdW": -0.99, "RPBE": -1.0}}, "in_rev-vdW-DF2": {"apart": {"MoF5*": "Mo to 6 B; F to 1 B (×2)", "B*": "B to 6 B and 1 Mo", "MoF4*": "Mo to 6 B and 1 Mo; F to 1 B", "BF*": "B to 6 B and 1 Mo"}, "at_the_top": {"bonds_to_the_slab_Å": {"Mo1–B(l)": [2.3, 2.32, 2.42, 2.45, 2.55, 2.63], "F5–B(l)": [1.43], "F6–B(l)": [1.46], "B7–B(l)": [1.77, 1.77, 1.78, 1.99], "B7–Mo(s)": [2.24, 2.33, 2.35]}, "own_bonds_Å": {"Mo1–F2": 1.88, "Mo1–F3": 1.86, "Mo1–F4": 1.89, "Mo1–F6": 2.23}, "bader_charge_e": -1.23, "bader_charges_e": {"Mo1": 2.19, "F2": -0.54, "F3": -0.54, "F4": -0.55, "F5": -0.79, "F6": -0.77, "B7": -0.22}, "work_function_eV": {"the_layer_alone": 5.95, "with_it": 6.57}, "wavenumbers_cm-1": "31 50 94 106 123 150 179 201 227 231 255 271 325 441 536 542 588 602 610 637 656"}}, "notes": ["The equation's B* is a further atom on the whole layer, which is often bound more weakly than the layer's own, and its coverage isn't the layer's. Handing the same piece to the layer's own atoms is another step, the plain splitting."], "doubts": ["Some of these results are doubtful; see the notes after them."], "notes_on_the_results": {"doubts": ["In MoF5* one Mo–F bond is 2.49 Å, against another's 1.87, so that ligand has nearly left.", "In rev-vdW-DF2 4 of 5 starts of MoF5* on the clean face didn't stay as they were. The lowest of those became MoF4* + F*, 0.76 eV below the given state, which may be short-lived.", "On PET-MAD 55 of 64 starts of MoF5* on the clean face broke up, so it may split as it lands. Its state is only the lowest that stayed whole.", "In rev-vdW-DF2 1 of 5 starts of MoF4* didn't stay as they were. The lowest of those became MoF2* + 2 F*, 1.15 eV below the given state, which may be short-lived.", "In MoF4* one Mo–F bond is 2.52 Å, against another's 1.88, so that ligand has nearly left."]}, "run_times": ["a search for a fragment's layers with the learned potential PET-MAD (90 atoms): 1,291 s on 16 vCPUs (AMD EPYC).", "anneals by molecular dynamics, and relaxations with a learned potential, and not DFT (90 atoms): 108 s on one shared H100.", "relaxations with a learned potential, and not DFT (90 atoms): 1 s on one shared H100.", "rev-vdW-DF2 relaxation of a slab in our DFT code, 5 runs (90 atoms): 45 to 104 s each on 16 vCPUs (AMD EPYC).", "rev-vdW-DF2 single point on a slab in our DFT code, with a search for lower electronic states, 4 runs (90 to 97 atoms): 34 to 1,045 s each on 16 vCPUs (AMD EPYC, Intel Xeon).", "a search for a fragment's poses with the learned potential PET-MAD (96 atoms): 1,015 s on 16 vCPUs (AMD EPYC).", "a search for a step's saddles with the learned potential PET-MAD (97 atoms): 2,664 s on 16 vCPUs (Intel Xeon).", "rev-vdW-DF2 search for a saddle and its ends in our DFT code, with the learned potential PET-MAD choosing the steps (97 atoms): 4,468 s on 16 vCPUs (Intel Xeon).", "r²SCAN+rVV10 single point on a slab in our DFT code, with a search for lower electronic states, 2 runs (90 to 97 atoms): 253 to 268 s each on 16 vCPUs (AMD EPYC, Intel Xeon).", "optB88-vdW single point on a slab in our DFT code, with a search for lower electronic states, 2 runs (90 to 97 atoms): 79 to 113 s each on 16 vCPUs (Intel Xeon).", "RPBE single point on a slab in our DFT code, with a search for lower electronic states, 2 runs (90 to 97 atoms): 92 to 146 s each on 16 vCPUs (Intel Xeon).", "rev-vdW-DF2 force constants of an adsorbate by finite differences in our DFT code, 2 runs (97 atoms): 348 to 2,727 s each on 16 vCPUs (Intel Xeon)."]}